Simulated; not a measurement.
{"formula": "Cs2Ac2PuO6", "space_group": "C2/m", "property": "electric field gradients and quadrupole couplings", "method": {"name": "r²SCAN+U (U = 1 eV on Pu)", "program": "dft", "known_error": "In our tests on 74 crystals, none a known magnet or with a U, 83 quadrupole couplings lay typically 10% from the measured ones, but small ones can be far off, and in four salts with nearly degenerate d orbitals Fe's Mössbauer splittings were mostly 1.6 to 3 times too large."}, "notes": ["The gradients are for atoms at rest. Vzz is the tensor's principal value of largest size. A coupling is the size of eQVzz/h, for the isotope's tabulated quadrupole moment Q (Stone, IAEA, INDC(NDS)-0833, 2021). A site's number counts its element's sites in the structure's order.", "Spin–orbit coupling is left out, which can move the gradients at and beside Pu. In our tests it moved some heavy elements' by next to nothing, and Bi's in Bi₂Se₃ by over half.", "We haven't compared a gradient at Ac with measurement, so the known error doesn't cover it.", "The gradients are those of the magnetic state, whose order, uneven filling of the orbitals or slight distortion can give a site a gradient or an asymmetry that the structure's symmetry forbids. Where it makes a site's atoms differ, the largest is given. An NQR line leaves out the hyperfine field of that order, which would split it.", "The remaining notes are on the crystal's structure and ground state.", "With spin–orbit coupling a gap in r²SCAN+U is usually too narrow, so it needn't be nearer the real one than the gap without.", "r²SCAN+U can choose the wrong magnetic order, or give one to a crystal that really has none."], "caution": "The crystal's structure or ground state is in some doubt; see the notes after the results.", "structure": {"cell": {"a": 6.56, "b": 11.247, "c": 7.275, "beta": 105.86}, "sites": [["Cs", "4g", 0, 0.1654, 0], ["Ac", "4h", 0, 0.3346, 0.5], ["Pu", "2c", 0, 0, 0.5], ["O", "4i", 0.2424, 0, 0.3372], ["O", "8j", 0.1982, 0.1573, 0.6573]], "relaxed_in": "r²SCAN+U (U = 1 eV on Pu)", "starting_structure": "a calculated one from the Alexandria database"}, "values": {"sites": {"Cs": {"Vzz_1e21_V_per_m2": -15.3, "asymmetry": 0.04, "isotope": "133Cs", "quadrupole_coupling_size_MHz": 1.27, "highest_NQR_line_MHz": 0.272}, "Ac": {"Vzz_1e21_V_per_m2": 56.7, "asymmetry": 0.2}, "Pu": {"Vzz_1e21_V_per_m2": null}, "O1": {"Vzz_1e21_V_per_m2": 0.71, "asymmetry": 0.51, "Vzz_axis": "at 24° to its shortest bond (to Pu)", "isotope": "17O", "quadrupole_coupling_size_MHz": 0.44, "highest_NQR_line_MHz": 0.126}, "O2": {"Vzz_1e21_V_per_m2": 1.94, "asymmetry": 0.37, "Vzz_axis": "at 20° to its shortest bond (to Pu)", "isotope": "17O", "quadrupole_coupling_size_MHz": 1.2, "highest_NQR_line_MHz": 0.352}}}, "ground_state": {"method": "r²SCAN+U", "program": "dft", "energy_above_hull_meV_per_atom": 48, "magnetic_order": "ferromagnetic", "kind_of_order_is_decided_in_this_method": false}, "notes_on_the_results": {"notes": ["In 10²¹ V/m², Vzz comes out as +54.7 (asymmetry 0.21) at Pu. That isn't given as a value, since the f shell may be partly filled, and this calculation can't be relied on for which of its orbitals are filled.", "By Löwdin's projections, O1's p orbital along the axis of Vzz holds 1.61 electrons, and the two across it 1.62 each on average; O2's p orbital along the axis of Vzz holds 1.59 electrons, and the two across it 1.64 each on average. These counts move charge from anions to cations, so they compare only between sites with like neighbours, and to about 0.03 electron. In our tests an imbalance of under 0.2 electron followed the gradient poorly.", "The remaining notes are on the crystal's structure and ground state.", "The ground state's moments on plutonium are the spins alone, without the orbital moments that spin–orbit coupling brings. The real moments on plutonium, and their order, may be quite different, or they may vanish.", "The magnetic order is undecided, since the lowest states are too close to rank with confidence.", "The electrons with a U may settle in several states, and this is the lowest that a search found in this cell."]}, "run_times": {"this_property": ["r²SCAN+U single point with electric field gradients (11 atoms, 192 k-points, spin-polarised): 68 s on 16 vCPUs (Intel Xeon).", "r²SCAN+U single point (11 atoms, 192 k-points, spin-polarised): 30 s on 16 vCPUs (AMD EPYC).", "Together these used 26 vCPU-minutes."]}}